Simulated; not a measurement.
{"formula": "Li2CrZr2S6", "space_group": "C2/m", "property": "Bader charges", "method": {"name": "r²SCAN, with Bader's analysis of the density", "program": "our DFT code", "known_error": "In our tests on over 100 crystals, our DFT code's and VASP's mean charges of an element differed by 0.01 e in the median, and by about 0.3 e at most, in perchlorates, where our DFT code's match a calculation with all the electrons."}, "notes": ["A Bader charge is not an oxidation state: in a salt it's usually smaller, and in an alloy it also counts how the atoms share the space.", "Our own script averages the atoms' charges, and gives any maximum of the density on a bond between two like atoms of a non-metal or metalloid to those atoms.", "Electrons between the atoms, as in an electride, count as an atom's unless the density has a maximum there.", "The remaining notes are on the crystal's structure and ground state.", "Without a U, r²SCAN can turn an insulating sulfide or selenide with moments into a metal, as r²SCAN did GaV₄S₈ in our tests, though most such metals had no gap in HSE06 either.", "r²SCAN can give a metal moments that are too large, or that the real one lacks, and can choose the wrong order."], "structure": {"cell": {"a": 6.211, "b": 10.734, "c": 6.517, "beta": 108.16}, "sites": [["Li", "4g", 0, 0.1671, 0], ["Cr", "2c", 0, 0, 0.5], ["Zr", "4h", 0, 0.3347, 0.5], ["S", "4i", 0.2358, 0, 0.2636], ["S", "8j", 0.2361, 0.1597, 0.736]], "relaxed_in": "r²SCAN", "starting_structure": "a calculated one from the Alexandria database"}, "values": {"mean_charges_e": {"Li": 0.91, "Cr": 1.39, "Zr": 2.09, "S": -1.23}, "mean_basin_volumes_Å3": {"Li": 3.7, "Cr": 9.8, "Zr": 12.6, "S": 27.3}}, "ground_state": {"method": "r²SCAN", "program": "our DFT code", "energy_above_hull_meV_per_atom": 32, "magnetic_order": "antiferromagnetic"}, "notes_on_the_results": {"notes": ["The remaining notes are on the crystal's structure and ground state.", "The ground state's Fermi level lies about 0.6 eV above a gap of about 1.2 eV, with 2 electrons between them for every 22 atoms."]}, "run_times": {"this_property": ["Our DFT code, r²SCAN single point with Bader charges (22 atoms, 256 k-points, spin-polarised): 50 s on 16 vCPUs (Intel Xeon)."]}}